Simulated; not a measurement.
{"formula": "CdHfTeO6", "space_group": "P-31c", "property": "Bader charges", "method": {"name": "r²SCAN, with Bader's analysis of the density", "program": "our DFT code", "known_error": "In our tests on over 100 crystals, our DFT code's and VASP's mean charges of an element differed by 0.01 e in the median, and by about 0.3 e at most, in perchlorates, where our DFT code's match a calculation with all the electrons."}, "notes": ["A Bader charge is not an oxidation state: in a salt it's usually smaller, and in an alloy it also counts how the atoms share the space.", "Our own script averages the atoms' charges, and gives any maximum of the density on a bond between two like atoms of a non-metal or metalloid to those atoms.", "The values leave out spin–orbit coupling.", "The remaining notes are on the crystal's structure and ground state.", "The gap in r²SCAN is typically 20 to 30% too narrow, by our tests."], "structure": {"cell": {"a": 5.35, "c": 9.468}, "sites": [["Cd", "2b", 0, 0, 0], ["Hf", "2c", "1/3", "2/3", 0.25], ["Te", "2d", "2/3", "1/3", 0.25], ["O", "12i", 0.0221, 0.3765, 0.6377]], "relaxed_in": "r²SCAN", "starting_structure": "a calculated one from the Alexandria database"}, "values": {"mean_charges_e": {"Cd": 1.44, "Hf": 2.72, "Te": 3.43, "O": -1.27}, "mean_basin_volumes_Å3": {"Cd": 15.0, "Hf": 10.2, "Te": 8.5, "O": 14.0}}, "ground_state": {"method": "r²SCAN", "program": "our DFT code", "energy_above_hull_meV_per_atom": 45, "magnetic_order": "none"}, "notes_on_the_results": {"notes": ["The remaining notes are on the crystal's structure and ground state.", "The crystal lies 45 meV per atom above another structure of this formula, one from our own calculations in space group P321."]}, "run_times": {"this_property": ["Our DFT code, r²SCAN single point with Bader charges (18 atoms, 196 k-points): 47 s on 4 vCPUs (Intel Xeon)."]}}